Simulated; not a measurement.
{"formula": "RbNaPuF6", "space_group": "P-31c", "property": "magnetic ground state among collinear orders", "method": {"name": "r²SCAN", "program": "dft", "known_error": "On compounds of Ce, Yb and the actinides in our tests, it told rightly whether a magnet has a net moment or is an antiferromagnet in 29 of 41, and gave moments to 30 of 43 that have no magnetic order."}, "notes": ["The moments are spins alone, and a site's is that within a sphere whose radius is about 0.4 of its atom's shortest bond.", "The values with spin–orbit coupling rest on a further run, with no atom moved and the spins started along c. All the others leave it out. A small change in an actinide's spin doesn't show that the coupling matters little.", "A partly filled 5f shell has several states in r²SCAN, and a calculation can end in one that is up to 0.1 eV per atom above the lowest, with another gap and another ranking of the magnetic orders.", "The moments on plutonium are the spins alone, without the orbital moment, which opposes the spin and is usually as large or larger. The real moments on plutonium, and their order, may be quite different, or they may vanish.", "r²SCAN puts the filled 5f levels of plutonium too high and the empty ones too low, so the real gap may be much wider than r²SCAN's, as it was by 1.5 to 2 eV in our tests of three dioxides.", "With spin–orbit coupling a gap in r²SCAN is usually too narrow, so it needn't be nearer the real one than the gap without."], "caution": "Some of these results are doubtful; see the notes after them.", "structure": {"cell": {"a": 6.04, "c": 11.546}, "sites": [["Rb", "2b", 0, 0, 0], ["Na", "2c", "1/3", "2/3", 0.25], ["Pu", "2d", "2/3", "1/3", 0.25], ["F", "12i", 0.0177, 0.3799, 0.6498]], "relaxed_in": "r²SCAN", "starting_structure": "a calculated one from the Alexandria database"}, "values": {"magnetic_order": "ferromagnetic", "kind_of_order_is_decided_in_this_method": false, "net_moment_μB_per_formula_unit": 4.0, "magnetisation_T": 0.26, "site_moments_μB": {"Pu": 3.5}, "with_spin_orbit": {"sizes_of_spin_moments_μB": {"Pu": 3.35}, "net_spin_moment_μB_per_formula_unit": 3.86}, "without_it_on_the_same_k_points": {"sizes_of_spin_moments_μB": {"Pu": 3.5}, "net_spin_moment_μB_per_formula_unit": 4.0}, "list_of_orders_from_another_structure_or_filling": [{"order": "spins opposed in 2/3 of the Pu–Pu pairs at 6.03 Å and 2/3 at 6.74 Å", "energy_meV_per_magnetic_atom": -120}, {"order": "spins opposed in 2/3 of the Pu–Pu pairs at 6.03 Å and 1/3 at 6.74 Å", "energy_meV_per_magnetic_atom": 0.0}, {"order": "parallel spins", "energy_meV_per_magnetic_atom": 0}, {"order": "spins opposed in none of the Pu–Pu pairs at 6.03 Å and half at 6.74 Å", "energy_meV_per_magnetic_atom": 0.0}]}, "ground_state": {"method": "r²SCAN", "program": "dft", "energy_above_hull_meV_per_atom": 73}, "notes_on_the_results": {"notes": ["By their coarse meshes of k-points, the list's energies can be several meV off.", "The magnetic order is undecided, since the lowest states are too close to rank with confidence. One of them has opposed spins and no net moment, and the values are for another.", "This is the lowest state found from six collinear starts. The list's distances and energies, per Pu, are from rougher runs with fewer k-points, on the structure to which parallel spins first relaxed. With the two compared states relaxed and with the full k-points, the best other state (spins opposed in none of the pairs at 6.03 Å and all at 6.74 Å) lies within 0.1 meV per Pu of it. The list leaves out further states, from 0.0 up.", "Parallel spins gain 141 meV per Pu by a distortion that changes the crystal's symmetry, to which an opposed order led, and the comparison allows for that. Much of that gain may come from another filling of the f orbitals, and not from the atoms' moves.", "A distortion to a lower symmetry strains the crystal by up to 1.8% and shifts atoms by up to 0.06 Å, which is averaged out in the structure that is given.", "The list is from before parallel spins gained 141 meV per Pu, so its differences hold much of that gain, and aren't couplings of the spins."]}}